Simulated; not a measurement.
{"formula": "BiP", "space_group": "C2/m", "property": "plasma frequency and Fermi velocity", "method": {"name": "r²SCAN+rVV10", "program": "The DFT code and BoltzTraP2 26.3.1", "known_error": "In our tests on 28 metals, its plasma frequencies missed the measured ones by 13% in the median and were mostly too high, most of all in the magnets Fe and FeSn, at 1.7 and 2.6 times the measured."}, "notes": ["BoltzTraP2 interpolated the bands from 2486 irreducible k-points. The sums over the Fermi surface are at 300 K, without spin–orbit coupling. The plasma frequency is Drude's, unscreened. All electrons are taken to have one mean free path λ, which isn't calculated. Correlations that make electrons heavier are left out."], "caution": "The crystal's structure or ground state is in some doubt; see the notes after the results.", "values": {"plasma_frequency_eV": 5.62, "rms_fermi_velocity_1e5_m_per_s": 10.5, "resistivity_times_mean_free_path_1e-16_ohm_m2": 17.4, "lowest_plasma_frequency_eV": 3.6, "highest_plasma_frequency_eV": 6.92, "resistivity_times_mean_free_path_along_best_axis_1e-16_ohm_m2": 13.2, "resistivity_times_mean_free_path_along_worst_axis_1e-16_ohm_m2": 35.5}, "structure": {"cell": {"a": 12.719, "b": 3.267, "c": 5.579, "beta": 104.54}, "sites": [["Bi", "4i", 0.1203, 0, 0.4568], ["P", "4i", 0.1901, 0, 0.9692]], "relaxed_in": "r²SCAN+rVV10", "starting_structure": "a calculated one from the Alexandria database"}, "ground_state": {"method": "r²SCAN+rVV10", "program": "dft", "energy_above_hull_meV_per_atom": 77, "magnetic_order": "none"}, "notes_on_the_results": {"notes": ["The plasma frequency is 6.92 eV along b, 5.82 at 16° from [10−1] and 3.60 at 28° from [101], with a root mean square of 5.62. On their own k-mesh, these sums have 0.31 states per eV and atom at the Fermi level.", "The resistivity times λ is 13.2 × 10⁻¹⁶ Ω m² along b, 14.7 at 26° from [10−1] and 35.5 at 18° from [101], with a harmonic mean of 17.4.", "The remaining notes are on the crystal's structure and ground state.", "The crystal's relaxation began in space group P-1 with 4 atoms in the primitive cell, and ended within 0.03 Å of the higher symmetry of space group C2/m.", "Another structure of this formula, one built by analogy with a form of BiSb, in space group R3m, lies 15 meV per atom below the crystal."]}, "run_times": {"this_property": ["r²SCAN+rVV10 single point with band energies, 5 runs (4 atoms, 420 k-points): from 7 s (bands at 320 k-points) to 31 s (bands at 2,486 k-points) on 16 vCPUs (Intel Xeon), summing to 66 s.", "BoltzTraP2, band interpolation and Boltzmann transport, 3 runs (4 atoms, 4 bands): from 8 s (332 irreducible k-points) to 28 s (2,486 irreducible k-points) on 4 vCPUs (Intel Xeon), summing to 47 s.", "Together these used 21 vCPU-minutes."]}}